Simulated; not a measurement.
{"material": "amorphous B₂Hf₂O₇ on InP", "family": "amorphous insulators on silicon, germanium and other cubic channels", "design": {"channel": "InP", "host": "Hf", "guest": "B", "share": 0.5, "nitrogen": 0}, "what": "one cell of amorphous B₂Hf₂O₇", "formula": "Hf20B20O70", "method": "Quenched from the melt with the learned potential PET-MAD, which also gave the vibrations, and relaxed with its cell in r²SCAN (our DFT code). The gap with vibrations is from one snapshot, so its difference from the gap at rest is noisy. A gap is at Γ. It passes over one filled level for every 20 anions, and up to as many empty ones that are spread over fewer than ten atoms. The optical permittivity is from r²SCAN in VASP.", "check_against_measurements": {"summary": "This method failed its check, against internal photoemission from one group on 12 channels and photoemission from seven groups on silicon. Between channels, a change in the insulator's conduction edge over the channel's valence edge was 0.68 eV off (root mean square), where 0.5 was allowed and predicting no change gives 0.70. A change of insulator was 0.69 eV off for electrons, against 0.64, and 0.87 for holes, against 0.92. Without silica, both were about twice as far off as predicting no change. Against internal photoemission, the conduction edges of insulators other than silica lay 0.5 eV too low on silicon, on average, and 0.5 eV too high on germanium. Barriers for holes were 0.7 eV too high on average, and Al₂O₃'s and HfO₂'s on silicon 0.9 to 2.3 eV too high. Nine of the alloy channels weren't compared, SiGe among them. The channel's gap, which the barrier for electrons subtracts, is unchecked, as are the density, the permittivity and the bonds.", "properties": {}}, "caveats": ["By our own rule, a cell is partly crystallised if its cations' strongest Bragg peak is over half a perfect crystal's. Glassy ones have 0.15 to 0.4 of it, and some lie between.", "The hybrid's gaps of these glasses can miss those of real films by about 2 eV either way. Silica's is 9.9 eV against a measured 8.9 (Afanas'ev and Stesmans, 2000)."], "quench_ps": 13.8, "partly_crystallised": false, "density_g_cm3": 5.319, "optical_permittivity_zz": 2.971, "gap_ev": {"r2scan": 4.999, "hse06": 6.105, "dielectric_dependent_pbe0": 7.705, "dielectric_dependent_pbe0_with_vibrations": 7.48}, "cations": {"B": {"anions_around": 3.05, "median_bond_angstrom": 1.374}, "Hf": {"anions_around": 6.0, "median_bond_angstrom": 2.09}}, "largest_force_left_ev_angstrom": 0.016, "structure_from_learned_potential": {"lattice_angstrom": [[11.58, 0.0, 0.0], [0.0, 11.58, 0.0], [0.0, 0.0, 11.58]], "sites_fractional": [["B", 0.9831, 0.3865, 0.5763], ["O", 0.0684, 0.2709, 0.0354], ["O", 0.6863, 0.9958, 0.3895], ["Hf", 0.4676, 0.2139, 0.4337], ["O", 0.2125, 0.5975, 0.7741], ["Hf", 0.7786, 0.0645, 0.7699], ["O", 0.4795, 0.1023, 0.5747], ["O", 0.3451, 0.4635, 0.0774], ["Hf", 0.7792, 0.5896, 0.7861], ["O", 0.9292, 0.6531, 0.3609], ["O", 0.6072, 0.4795, 0.4784], ["O", 0.343, 0.3793, 0.8336], ["O", 0.4736, 0.9374, 0.7092], ["Hf", 0.0489, 0.5446, 0.7973], ["O", 0.589, 0.6733, 0.6394], ["B", 0.5345, 0.9653, 0.808], ["O", 0.3214, 0.3028, 0.3074], ["Hf", 0.761, 0.1614, 0.3799], ["O", 0.2483, 0.4164, 0.6248], ["O", 0.7874, 0.7225, 0.0834], ["Hf", 0.03, 0.2078, 0.2104], ["O", 0.2491, 0.1985, 0.9617], ["O", 0.361, 0.7477, 0.6376], ["Hf", 0.9528, 0.6573, 0.5511], ["O", 0.4776, 0.3582, 0.5728], ["B", 0.9524, 0.762, 0.324], ["O", 0.9004, 0.5209, 0.901], ["B", 0.9938, 0.9197, 0.3086], ["O", 0.6075, 0.3597, 0.1121], ["Hf", 0.2677, 0.5828, 0.6053], ["O", 0.5363, 0.8734, 0.8826], ["O", 0.0244, 0.3929, 0.2134], ["Hf", 0.0352, 0.1273, 0.486], ["B", 0.9125, 0.0693, 0.0122], ["Hf", 0.3434, 0.2905, 0.6879], ["O", 0.0251, 0.0303, 0.3215], ["B", 0.7951, 0.608, 0.1007], ["B", 0.4929, 0.467, 0.5197], ["O", 0.9951, 0.4353, 0.6828], ["O", 0.4133, 0.546, 0.5134], ["O", 0.6854, 0.147, 0.2224], ["O", 0.6525, 0.2389, 0.4846], ["B", 0.3655, 0.1855, 0.9817], ["O", 0.5233, 0.2503, 0.7536], ["O", 0.8871, 0.5506, 0.1515], ["Hf", 0.9784, 0.4289, 0.0425], ["B", 0.414, 0.7599, 0.334], ["O", 0.1346, 0.2245, 0.3664], ["O", 0.5363, 0.3548, 0.3338], ["O", 0.2998, 0.2233, 0.4892], ["B", 0.3688, 0.8095, 0.535], ["B", 0.2482, 0.2538, 0.3863], ["O", 0.4798, 0.851, 0.3045], ["B", 0.6239, 0.4741, 0.1178], ["O", 0.734, 0.9415, 0.6614], ["O", 0.9442, 0.6651, 0.735], ["B", 0.6268, 0.4219, 0.3746], ["O", 0.4298, 0.1406, 0.8951], ["O", 0.9423, 0.0249, 0.7697], ["O", 0.4682, 0.1052, 0.3092], ["O", 0.0564, 0.8162, 0.2935], ["Hf", 0.576, 0.9849, 0.259], ["Hf", 0.9006, 0.4559, 0.3179], ["O", 0.7799, 0.6225, 0.6042], ["O", 0.7707, 0.2117, 0.6957], ["O", 0.909, 0.1117, 0.1223], ["O", 0.7305, 0.4355, 0.3211], ["O", 0.1195, 0.6296, 0.5469], ["Hf", 0.4291, 0.3561, 0.1771], ["B", 0.6829, 0.685, 0.5693], ["O", 0.9462, 0.4617, 0.4875], ["O", 0.4144, 0.219, 0.0833], ["O", 0.6218, 0.2247, 0.9324], ["O", 0.6974, 0.4513, 0.7409], ["O", 0.3481, 0.7518, 0.434], ["Hf", 0.4977, 0.7385, 0.7639], ["O", 0.1415, 0.013, 0.8062], ["B", 0.4875, 0.6371, 0.1806], ["B", 0.0308, 0.0178, 0.8446], ["O", 0.8698, 0.0716, 0.4887], ["B", 0.1686, 0.2027, 0.0452], ["O", 0.8429, 0.329, 0.0498], ["B", 0.5405, 0.1791, 0.8575], ["O", 0.8087, 0.083, 0.9528], ["O", 0.6001, 0.0604, 0.8183], ["O", 0.1231, 0.0438, 0.6001], ["O", 0.1215, 0.4969, 0.9536], ["Hf", 0.7242, 0.213, 0.0635], ["O", 0.0017, 0.2738, 0.5615], ["O", 0.9358, 0.8208, 0.5387], ["Hf", 0.6469, 0.316, 0.6549], ["O", 0.4131, 0.6606, 0.2679], ["O", 0.7033, 0.5396, 0.0628], ["O", 0.8965, 0.2624, 0.3341], ["O", 0.2541, 0.1519, 0.713], ["Hf", 0.6397, 0.7907, 0.0182], ["O", 0.6335, 0.9347, 0.1041], ["O", 0.5166, 0.7099, 0.0952], ["B", 0.1733, 0.0689, 0.705], ["O", 0.4229, 0.6276, 0.8604], ["O", 0.67, 0.7019, 0.8579], ["B", 0.4501, 0.9951, 0.6025], ["O", 0.1757, 0.1456, 0.1471], ["O", 0.8812, 0.8653, 0.3245], ["O", 0.0103, 0.024, 0.9635], ["Hf", 0.3034, 0.5123, 0.9183], ["O", 0.3945, 0.9241, 0.5268], ["O", 0.691, 0.7625, 0.4835], ["Hf", 0.7897, 0.9044, 0.5059], ["O", 0.5364, 0.5271, 0.1845]]}, "structure_after_r2scan": {"lattice_angstrom": [[11.672, 0.074, -0.013], [0.074, 11.241, 0.089], [-0.013, 0.089, 11.675]], "sites_fractional": [["B", 0.9859, 0.3851, 0.5748], ["O", 0.0705, 0.2644, 0.0349], ["O", 0.6854, 0.9975, 0.393], ["Hf", 0.4657, 0.2209, 0.4361], ["O", 0.2103, 0.6013, 0.774], ["Hf", 0.7801, 0.0577, 0.7686], ["O", 0.4715, 0.1189, 0.589], ["O", 0.3475, 0.467, 0.0759], ["Hf", 0.7808, 0.5962, 0.7861], ["O", 0.925, 0.6463, 0.3585], ["O", 0.6071, 0.4855, 0.4816], ["O", 0.3375, 0.3711, 0.8393], ["O", 0.4673, 0.9441, 0.7153], ["Hf", 0.0491, 0.5474, 0.7977], ["O", 0.5931, 0.6729, 0.6417], ["B", 0.5285, 0.9706, 0.8136], ["O", 0.3171, 0.3071, 0.3021], ["Hf", 0.7608, 0.165, 0.3839], ["O", 0.2556, 0.4152, 0.6307], ["O", 0.788, 0.7308, 0.0799], ["Hf", 0.0298, 0.1998, 0.2089], ["O", 0.2491, 0.1829, 0.9634], ["O", 0.3641, 0.7529, 0.635], ["Hf", 0.9559, 0.6489, 0.5512], ["O", 0.4789, 0.3622, 0.5768], ["B", 0.9466, 0.7574, 0.3192], ["O", 0.9018, 0.5237, 0.8998], ["B", 0.987, 0.9165, 0.3027], ["O", 0.6098, 0.3586, 0.1169], ["Hf", 0.2686, 0.5862, 0.6071], ["O", 0.5264, 0.8762, 0.8883], ["O", 0.0238, 0.3901, 0.2107], ["Hf", 0.0359, 0.1226, 0.4844], ["B", 0.9142, 0.06, 0.0084], ["Hf", 0.35, 0.2831, 0.6935], ["O", 0.0201, 0.0286, 0.3193], ["B", 0.7935, 0.6128, 0.0999], ["B", 0.4929, 0.4732, 0.5217], ["O", 0.9968, 0.4433, 0.676], ["O", 0.412, 0.5531, 0.5119], ["O", 0.6912, 0.1492, 0.2261], ["O", 0.6519, 0.2404, 0.4878], ["B", 0.3656, 0.18, 0.9804], ["O", 0.5298, 0.2592, 0.7615], ["O", 0.8848, 0.551, 0.1489], ["Hf", 0.9793, 0.428, 0.0411], ["B", 0.414, 0.7656, 0.3345], ["O", 0.1347, 0.2205, 0.3636], ["O", 0.533, 0.3634, 0.3387], ["O", 0.2984, 0.2264, 0.4846], ["B", 0.3724, 0.8175, 0.5332], ["B", 0.2467, 0.254, 0.3816], ["O", 0.4873, 0.8532, 0.3073], ["B", 0.6219, 0.4767, 0.1209], ["O", 0.7356, 0.9319, 0.6621], ["O", 0.9453, 0.6713, 0.7327], ["B", 0.626, 0.4268, 0.3787], ["O", 0.4318, 0.1388, 0.8925], ["O", 0.9434, 0.0191, 0.7678], ["O", 0.4727, 0.1141, 0.3103], ["O", 0.0483, 0.8107, 0.2831], ["Hf", 0.5796, 0.9906, 0.2595], ["Hf", 0.9002, 0.4546, 0.3145], ["O", 0.783, 0.6188, 0.6048], ["O", 0.77, 0.2108, 0.6963], ["O", 0.9098, 0.1018, 0.1181], ["O", 0.7297, 0.4348, 0.3262], ["O", 0.1224, 0.6288, 0.5426], ["Hf", 0.4299, 0.3553, 0.1762], ["B", 0.6844, 0.6806, 0.5687], ["O", 0.9475, 0.4576, 0.4832], ["O", 0.4125, 0.2179, 0.08], ["O", 0.6201, 0.2219, 0.9419], ["O", 0.7011, 0.4533, 0.7475], ["O", 0.3467, 0.7634, 0.4323], ["Hf", 0.4999, 0.7405, 0.7634], ["O", 0.1412, 0.0034, 0.8037], ["B", 0.4817, 0.6429, 0.1803], ["B", 0.0315, 0.0097, 0.8421], ["O", 0.8703, 0.0703, 0.4906], ["B", 0.1691, 0.191, 0.0462], ["O", 0.8452, 0.3259, 0.0481], ["B", 0.5443, 0.1812, 0.8617], ["O", 0.8108, 0.0752, 0.9495], ["O", 0.6037, 0.0606, 0.8183], ["O", 0.1241, 0.0352, 0.5981], ["O", 0.1216, 0.4952, 0.9524], ["Hf", 0.7287, 0.2066, 0.0648], ["O", 0.0068, 0.2688, 0.5663], ["O", 0.9375, 0.8166, 0.5288], ["Hf", 0.6479, 0.3215, 0.6566], ["O", 0.407, 0.6664, 0.2665], ["O", 0.6989, 0.5467, 0.0667], ["O", 0.8999, 0.2596, 0.335], ["O", 0.2538, 0.1444, 0.7102], ["Hf", 0.6355, 0.7962, 0.0186], ["O", 0.6322, 0.9445, 0.1026], ["O", 0.5103, 0.7181, 0.0949], ["B", 0.1731, 0.0607, 0.7024], ["O", 0.424, 0.6227, 0.8516], ["O", 0.6698, 0.7099, 0.8582], ["B", 0.4473, 0.0048, 0.61], ["O", 0.1748, 0.1323, 0.1486], ["O", 0.8757, 0.8643, 0.3206], ["O", 0.0116, 0.0141, 0.9602], ["Hf", 0.3015, 0.5117, 0.9167], ["O", 0.4032, 0.9344, 0.5275], ["O", 0.6904, 0.7574, 0.4796], ["Hf", 0.789, 0.9005, 0.5058], ["O", 0.5337, 0.5303, 0.1855]]}, "run_times": ["r²SCAN and HSE06 on the channel's crystal in our DFT code (8 atoms): 28 s on 16 vCPUs (AMD EPYC).", "melt, quench and vibrations of the glass with PET-MAD, 6 runs (110 atoms): 899 to 1,088 s each on 4 vCPUs (Intel Xeon).", "r²SCAN relaxation of the glass in our DFT code, 6 runs (110 atoms): 247 to 1,365 s each on 16 vCPUs (AMD EPYC, Intel Xeon).", "levels of the glass in our DFT code, once with HSE06 and twice with dielectric-dependent PBE0, 6 runs (110 atoms): 320 to 625 s each on 16 vCPUs (AMD EPYC, Intel Xeon).", "melt and quench of the insulator on the channel with PET-MAD, 10 runs (254 atoms): 606 to 1,537 s each on 16 vCPUs (AMD EPYC, Intel Xeon).", "r²SCAN relaxation of the stack in our DFT code, 10 runs (254 atoms): 384 to 1,019 s each on 16 vCPUs (Intel Xeon)."]}